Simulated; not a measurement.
{"formula": "Ti4NiSi4", "space_group": "Pnma", "property": "band gap", "method": {"name": "HSE06, without phonons or spin–orbit coupling", "program": "dft", "known_error": "In our tests HSE06 closed several narrow gaps, of up to 0.3 eV, and an optical one of 0.75 eV. A zero can also be false where the real crystal has a lower symmetry."}, "values": {"band_gap_eV": 0.0}, "structure": {"cell": {"a": 15.595, "b": 5.065, "c": 12.726}, "sites": [["Ti", "4c", 0.0373, 0.25, 0.1507], ["Ti", "4c", 0.053, 0.25, 0.5305], ["Ti", "4c", 0.0534, 0.25, 0.7637], ["Ti", "4c", 0.2098, 0.25, 0.321], ["Ti", "4c", 0.3208, 0.25, 0.9569], ["Ti", "4c", 0.3517, 0.25, 0.6817], ["Ti", "8d", 0.1343, 0.0032, 0.9573], ["Ni", "8d", 0.1844, 0.0026, 0.6584], ["Si", "4c", 0.1984, 0.25, 0.1155], ["Si", "4c", 0.2164, 0.25, 0.8062], ["Si", "4c", 0.2292, 0.25, 0.5193], ["Si", "4c", 0.3789, 0.25, 0.2894], ["Si", "4c", 0.4322, 0.25, 0.1125], ["Si", "4c", 0.4859, 0.25, 0.5552], ["Si", "8d", 0.0649, 0.5041, 0.3403]], "relaxed_in": "r²SCAN", "starting_structure": "a calculated one from the Materials Project"}, "ground_state": {"method": "r²SCAN", "program": "dft", "energy_above_hull_meV_per_atom": 27, "band_gap_eV": 0.0, "magnetic_order": "none"}, "run_times": {"this_property": ["HSE06 single point with band energies (72 atoms, 6 k-points, bands at 11 k-points): 96 s on 32 vCPUs (AMD EPYC)."]}}